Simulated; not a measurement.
{"formula": "FeCo2B", "space_group": "Pnma", "property": "surface energy and work function", "of": {"face": "(0 1 0)", "terminations": ["FeB, with Co at 1.29 Å beneath it as cut", "Co, with Co at 0.68 Å beneath it as cut"]}, "method": {"name": "r²SCAN on a slab", "program": "dft", "known_error": "In our r²SCAN tests on four faces of Fe and Ni, work functions were 0.25 to 1.0 eV too low, and Fe's mean surface energy matched measurement; other magnets' are untested."}, "notes": ["The slab was started in the crystal's magnetic order, and no other was tried at the face.", "The surface stress is rough: in our test on one face of a metal, it went from 0.8 to 1.9 N/m with the mesh and the thickness.", "The moments are sizes, for each element's outermost atoms, however deep those lie. Each is within a sphere whose radius is about 0.4 of its atom's shortest bond, so a change in that bond at the face changes the value by that alone.", "The cut breaks 42.9 Fe–Co (2.44 to 2.82 Å), 25.7 Co–B (2.02 to 2.26 Å) and 8.6 Co–Co (2.58 Å) bonds per nm², for the two new faces together.", "The slab's two sides differ, so its energy and stress are their means, and any pair of numbers is in the order of the terminations.", "The slab is bare and stoichiometric. A learned potential (PET-OMat) chose its cut and starting positions, from which r²SCAN relaxed it, with its middle held. A reconstruction may have been missed, and no other thickness was tried.", "The remaining notes are on the crystal's structure and ground state.", "r²SCAN puts the magnetic metals Cr, Fe and Co too low in energy beside many of their compounds, so one that has been made can seem unstable, most of all where that element is among its competing phases.", "r²SCAN can give a metal moments that are too large, or that the real one lacks, and can choose the wrong order."], "values": {"mean_surface_energy_J_per_m2": 2.8, "work_function_eV": [4.31, 4.52], "mean_tensile_surface_stress_averaged_over_directions_N_per_m": 2.0, "outer_atoms_move_out_from_slab_middle_A": [{"Fe": -0.08, "B": -0.14}, {"Co": -0.09}], "moment_within_spheres_of_topmost_atoms_μB": [{"Fe": 2.76, "Co": 1.38}, {"Fe": 2.82, "Co": 2.05}], "their_moment_within_spheres_in_the_crystal_μB": [{"Fe": 2.79, "Co": 1.51}, {"Fe": 2.79, "Co": 1.51}]}, "structure": {"cell": {"a": 5.256, "b": 6.523, "c": 4.44}, "sites": [["Fe", "4c", 0.0196, 0.25, 0.1226], ["Co", "8d", 0.1785, 0.0523, 0.656], ["B", "4c", 0.3886, 0.25, 0.9203]], "relaxed_in": "r²SCAN", "starting_structure": "a calculated one from the Materials Project", "slab": {"atoms": 32, "thickness_A": 13.0, "surface_cell": {"a": 4.44, "b": 5.26, "gamma": 90.0}}}, "ground_state": {"method": "r²SCAN", "program": "dft", "energy_above_hull_meV_per_atom": 74, "magnetic_order": "ferromagnetic"}, "run_times": {"this_property": ["The learned potential PET-OMat, first guess at the structure, which DFT may not use (16 atoms): 10 s on 4 vCPUs (Intel Xeon).", "The learned potential PET-OMat, screening and relaxations of candidate slabs, 3 runs (at most 96 atoms): from 41 s (1 face) to 2.9 min (13 faces) on 16 vCPUs, summing to 4.2 min.", "r²SCAN relaxation in a fixed cell, 3 runs (spin-polarised, cell with vacuum): from 75 s (32 atoms, 54 k-points, 6 steps) to 2.5 min (48 atoms, 45 k-points, 5 steps) on 16 vCPUs, summing to 5.1 min.", "r²SCAN single point, 4 runs (spin-polarised): from 46 s (16 atoms, 1,521 k-points) to 2.2 min (48 atoms, 91 k-points, cell with vacuum) on 16 vCPUs (AMD EPYC), summing to 6.3 min.", "r²SCAN single point, 2 runs (16 atoms, spin-polarised): 4.3 min (1,456 k-points) and 6.0 min (1,430 k-points) on 4 vCPUs (Intel Xeon).", "Together these used 4.9 vCPU-hours.", "These runs were for 3 cuts of its faces together."]}}